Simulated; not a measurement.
{"compound": "Ir(C5Me5)(allyl)(C2F5)", "formula": "C15H20F5Ir", "g_per_mol": 487.5, "ligands_with_charges_guessed_from_their_bond_lengths": {"C5Me5": "Cc1c(C)c(C)[c-](C)c1C, bound by 5 C", "allyl": "C=C[CH2-], bound by 3 C", "C2F5": "F[C-](F)C(F)(F)F, bound by 1 C"}, "crystal": "The start is a measured structure (at 123 K, Yuan et al., 2009, doi:10.1021/om900657f; COD 4070208). As it's used here, it's in P-1 and is made of molecules, with 4 C15H20F5Ir in a primitive cell.", "method": "Plane-wave PAW DFT in VASP 6.6.1, at 520 eV, without spin–orbit coupling. rev-vdW-DF2 relaxed the crystal, with its cell and in its starting symmetry unless a mode at Γ proved clearly unstable, and the free molecule. r²SCAN-D4, r²SCAN+rVV10 and, in all but the dearest crystals, PBE0-D4 are single points on those structures. The compound is taken to stay this crystal and to evaporate whole: melting, other crystal forms, the loss of a ligand and decomposition weren't calculated, so a value doesn't show that it can be sublimed. Each molecule is in a cube that keeps it over 9 Å from its images, with a dipole correction. The crystal's k-mesh is 2×2×1 for its energies, in a primitive cell of 8.3×14.0×14.7 Å, and repeats over at least 10.5 Å for its relaxation. PBE0's exact exchange is cut off at 7 Å in both phases. No larger or smaller molecule was tried in the vapour. Its vibrations weren't calculated, so it has no vapour pressure, and the crystal's stability is untested.", "known_errors": ["In a check against measurements, rev-vdW-DF2 met our marks for enthalpies and temperatures, but missed our mark for changes between like compounds. They're mostly halides, carbonyls, cyclopentadienyls and β-diketonates, with no amide or alkoxide. Some vibrations, single points and gases' shapes were redone after its first scores.", "On 69 measured crystals the enthalpy's mean error was 13% in rev-vdW-DF2, 13% in r²SCAN-D4, 19% in r²SCAN+rVV10 and 11% in PBE0-D4, with biases of +8%, +3%, +17% and +3%. Part of that is the measurements', as two of one compound differ by 13% on average, in the 39 that have several. In rev-vdW-DF2 the change between 92 like pairs was off by 14 kJ/mol (81% of its mean size), with the right sign in 40 of the 53 changes of 10 kJ/mol or more.", "On 29, the kelvins at which a measured pressure is reached were off by 8%, 12%, 8% and 12%, in that order of methods, and the pressures by a mean 1.0, 1.6, 1.0 and 1.7 powers of ten. For the 16 metal-organics, hypothetical packings included, log10 of the calculated pressure over the measured one averaged +1.2, +1.9, +0.1 and +2.4, and 9 M(acac)3's entropies of sublimation were 12 to 20% too high, which r²SCAN+rVV10's high enthalpies offset.", "Hypothetical packings were off by 24% in 25 enthalpies and 15% in 6 temperatures, in rev-vdW-DF2. The worst temperature, ZrBr4's, was off by -44%.", "A second DFT program, our DFT code, repeated 44 early crystals' static energies on the same structures. It differed by a mean 1.5% in r²SCAN+rVV10, but was always lower in rev-vdW-DF2: by 4 to 7% for compounds with carbon, and by up to 18% for halides.", "In small crystals, 680 eV (six tested) or finer grids (five) moved the static energies by 0.6% at most. Another 3 Å on the least vacuum and the mesh's least repeat (eleven) moved them by up to 0.3%, or 2% in SbI3. A larger cell for the vibrations moved six crystals' entropies by up to 1.6%, and their lowest optical modes by up to 7%, but in 39 whose first cell had forces of over 0.04 eV/Å it moved the entropy by up to 6%, and in 17 of those a low mode by 10 to 58%. ", "For a random 30 early molecules of over 35 atoms, a longer search of the gas's shapes, from another seed, gained at most 0.6 kJ/mol (0.3% of the static energy). "], "spin": {"net_unpaired_electrons": "0", "about": "No other spin of the crystal's own molecule was calculated."}, "sublimation": [{"change": "Ir(C5Me5)(allyl)(C2F5), crystal → Ir(C5Me5)(allyl)(C2F5), gas", "static_energy_kJ_per_mol": {"rev-vdW-DF2": 121.0, "r²SCAN-D4": 111.8, "r²SCAN+rVV10": 131.2, "PBE0-D4": 102.4, "range": "28.8 kJ/mol, 25% of their mean size"}, "enthalpy_at_298_K_kJ_per_mol_guessed_as_2RT_less": {"rev-vdW-DF2": 116.0, "r²SCAN-D4": 106.9, "r²SCAN+rVV10": 126.3, "PBE0-D4": 97.4, "range": "28.9 kJ/mol, 26% of their mean size"}}], "parts_of_the_first_static_energy_kJ_per_mol": {"parting_the_rigid_molecules_in_rev-vdW-DF2": 124.5, "their_relaxing_in_the_gas_in_rev-vdW-DF2": -3.6, "the_D4_term_of_r²SCAN-D4": 64.0, "the_D4_term_of_PBE0-D4": 101.2}, "in_rev-vdW-DF2": {"mean_bonds_Å": {"measured": {"Ir–C": 2.188}, "relaxed_crystal": {"Ir–C": 2.201}, "gas": {"Ir–C": 2.2}}, "crystal": {"density_g_per_cm3": 2.163, "short_contacts_between_molecules_Å": {"F···H": 2.37, "H···H": 2.14, "C···H": 2.75}, "space_group": "P-1", "hall_symbol": "-P 1", "cell_Å_and_degrees": [8.31, 14.031, 14.669, 64.418, 76.867, 88.7], "fractional_sites": "Ir 0.4115 0.3475 0.2823; Ir 0.2499 0.8557 0.2681; F 0.7011 0.3016 0.0913; F 0.9127 0.2849 0.1614; F 0.7948 0.4340 0.1127; F 0.6386 0.1734 0.2987; F 0.7373 0.3010 0.3281; F 0.8435 0.7855 0.1575; F 0.9672 0.9397 0.1158; F 0.1066 0.8223 0.0760; F 0.0308 0.6787 0.2833; F 0.8927 0.7974 0.3255; C 0.3684 0.4153 0.4796; C 0.6752 0.5291 0.2824; C 0.0528 0.4066 0.3978; C 0.5393 0.5930 0.0753; C 0.1592 0.5076 0.1483; C 0.7621 0.3267 0.1576; C 0.3102 0.1895 0.4025; C 0.3342 0.2494 0.2149; C 0.6398 0.2848 0.2665; C 0.2325 0.2238 0.3168; C 0.3693 0.4492 0.3680; C 0.5068 0.4979 0.2789; C 0.2243 0.4451 0.3304; C 0.4480 0.5243 0.1852; C 0.2728 0.4911 0.2184; C 0.5325 0.9182 0.3677; C 0.1562 0.9135 0.4735; C 0.5790 0.0322 0.1190; C 0.9622 0.0243 0.2941; C 0.2283 0.1035 0.0736; C 0.9898 0.8346 0.1509; C 0.3883 0.7628 0.1944; C 0.2776 0.6973 0.3836; C 0.0387 0.7891 0.2568; C 0.4172 0.7358 0.2952; C 0.3987 0.9550 0.3104; C 0.2257 0.9521 0.3593; C 0.4183 0.0051 0.1991; C 0.1391 0.9995 0.2783; C 0.2579 0.0330 0.1781; H 0.3278 0.4790 0.5024; H 0.4923 0.3978 0.4937; H 0.2824 0.3445 0.5317; H 0.6751 0.6069 0.2841; H 0.7711 0.5361 0.2141; H 0.7111 0.4715 0.3524; H 0.0527 0.3384 0.4727; H 0.9957 0.4706 0.4153; H 0.9722 0.3835 0.3594; H 0.4945 0.6730 0.0493; H 0.5190 0.5624 0.0209; H 0.6734 0.6015 0.0676; H 0.1128 0.5871 0.1256; H 0.0509 0.4488 0.1867; H 0.2226 0.5023 0.0764; H 0.4031 0.1322 0.4106; H 0.2369 0.1870 0.4759; H 0.2769 0.2887 0.1492; H 0.4300 0.1980 0.2047; H 0.1056 0.2479 0.3254; H 0.5699 0.9794 0.3890; H 0.6439 0.9034 0.3202; H 0.4906 0.8450 0.4404; H 0.1775 0.9763 0.4968; H 0.2155 0.8440 0.5195; H 0.0219 0.8924 0.4953; H 0.6416 0.1063 0.1083; H 0.5603 0.0449 0.0428; H 0.6649 0.9701 0.1418; H 0.9535 0.1010 0.2981; H 0.9086 0.0306 0.2301; H 0.8854 0.9635 0.3670; H 0.2901 0.1835 0.0446; H 0.0957 0.1124 0.0772; H 0.2767 0.0737 0.0154; H 0.3044 0.7108 0.1851; H 0.4916 0.8046 0.1268; H 0.2960 0.6933 0.4567; H 0.1843 0.6388 0.3921; H 0.5361 0.7613 0.3016"}, "gas": {"Ir(C5Me5)(allyl)(C2F5)": {"search": "The learned potential OrbMol-v2 relaxed 24 shaken starts, with any groups turned, and no other isomer tried. DFT relaxed the shape that it has in the crystal's start, and the potential's lowest. They ended within 0.3 kJ/mol. One ring was then turned halfway to its next atom and it was relaxed again, which gained under 0.3 kJ/mol, if anything.", "ligand_atoms_at_bonding_distance": "Ir has 9 C", "dipole_D": 7.0, "structure_Å": "Ir -0.376 0.311 -0.148; F 2.550 -2.544 -1.659; F 2.488 -1.632 0.325; F 2.729 -0.370 -1.457; F 0.344 -1.447 -2.469; F 0.056 -2.544 -0.561; C 0.274 -1.784 2.475; C 2.132 0.863 2.130; C -2.716 -0.961 1.927; C 0.233 3.252 1.283; C -2.793 2.159 1.252; C 2.085 -1.466 -0.968; C -1.866 0.186 -1.742; C 0.256 1.439 -1.907; C 0.541 -1.320 -1.075; C -1.170 1.441 -1.753; C -0.157 -0.446 1.964; C 0.681 0.730 1.792; C -1.527 -0.072 1.751; C -0.199 1.833 1.474; C -1.555 1.344 1.452; H 0.027 -1.856 3.549; H 1.352 -1.941 2.363; H -0.242 -2.601 1.953; H 2.654 1.524 1.423; H 2.644 -0.105 2.118; H 2.250 1.294 3.141; H -2.478 -2.001 1.663; H -3.059 -0.950 2.978; H -3.559 -0.639 1.300; H 0.244 3.789 2.247; H -0.443 3.799 0.610; H 1.247 3.306 0.861; H -3.257 2.401 2.224; H -3.546 1.618 0.658; H -2.580 3.110 0.745; H -1.616 -0.592 -2.461; H -2.911 0.201 -1.422; H 0.782 2.381 -1.725; H 0.723 0.789 -2.646; H -1.681 2.350 -1.417"}}}, "run_times": ["r²SCAN single point on a molecule, to choose its spin, in VASP (41 atoms): 78 s on 16 vCPUs (AMD EPYC).", "rev-vdW-DF2 relaxation of a crystal and its cell in VASP (164 atoms): 2,425 s on 16 vCPUs (AMD EPYC).", "single points on a crystal, up to r²SCAN+rVV10, in VASP (164 atoms): 947 s on 16 vCPUs (AMD EPYC).", "single points on a crystal, up to PBE0, in VASP (164 atoms): 4,160 s on 32 vCPUs (AMD EPYC).", "rev-vdW-DF2 single point on a molecule in its crystal's shape, in VASP, 2 runs (41 atoms): 110 to 125 s each on 16 vCPUs (AMD EPYC).", "a search of a molecule's shapes, with the learned potential OrbMol-v2 (41 atoms): 170 s on 8 vCPUs (AMD EPYC).", "rev-vdW-DF2 relaxation of a molecule in VASP, 3 runs (41 atoms): 1,053 to 1,892 s each on 16 vCPUs (AMD EPYC).", "single points on a molecule, up to r²SCAN+rVV10, in VASP (41 atoms): 367 s on 16 vCPUs (AMD EPYC).", "single points on a molecule, up to PBE0, in VASP (41 atoms): 225 s on 16 vCPUs (AMD EPYC)."]}